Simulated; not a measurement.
{"formula": "Ni6RuGa", "space_group": "Fmmm", "property": "magnetocrystalline anisotropy and orbital moments", "method": {"name": "r²SCAN with spin–orbit coupling, in the projected form, by second variation, summed by tetrahedra, without the spins' canting", "program": "dft", "known_error": "On 20 ferromagnetic metals in our tests, given their measured structures and orders, it had the measured easy direction for 16 and the anisotropy constant within a factor of two for 10, but another order can reverse its sign. r²SCAN has no unique form for spins that can tilt. On 60 random magnets with small cells, in the DFT code but with smearing, older PAW data and coarser k-meshes, the spin–orbit part in its multicollinear form, which we trust less, differed from the projected form's by a median of 21%, and had the other sign for 6."}, "notes": ["The anisotropy field is 2K/M, the magnetic hardness is √(K/μ₀M²), and the bound on the energy product is for a coercivity as large as that field.", "The anisotropy is for 0 K, and includes the dipolar energy. We haven't tested the orbital moments against measurements.", "An element's sites are numbered as they come in the structure.", "The remaining notes are on the crystal's structure and ground state.", "r²SCAN can give a metal moments that are too large, or that the real one lacks, and can choose the wrong order."], "caution": "The crystal's structure or ground state is in some doubt; see the notes after the results.", "structure": {"cell": {"a": 5.036, "b": 7.127, "c": 10.1}, "sites": [["Ni", "8i", 0, 0, 0.2501], ["Ni", "16j", 0.25, 0.25, 0.1307], ["Ru", "4a", 0, 0, 0], ["Ga", "4b", 0, 0, 0.5]], "relaxed_in": "r²SCAN", "starting_structure": "a calculated one from the Alexandria database"}, "values": {"anisotropy_constant_MJ_per_m3": 0.18, "anisotropy_energy_meV_per_magnetic_atom": 0.015, "easy_axis": "b", "hard_axis": "a", "direction_is_clear_of_the_k_point_error": true, "anisotropy_field_T": 0.78, "magnetic_hardness_parameter": 0.81, "bound_on_the_energy_product_kJ_per_m3": 69, "spin_magnetisation_T": 0.59, "orbital_moments_μB": {"spins along b": {"Ni1": 0.043, "Ni2": 0.046, "Ru": 0.045}, "spins along c": {"Ni1": 0.046, "Ni2": 0.039, "Ru": 0.032}}}, "ground_state": {"method": "r²SCAN", "program": "dft", "energy_above_hull_meV_per_atom": 83, "magnetic_order": "ferromagnetic"}, "notes_on_the_results": {"notes": ["Spin–orbit coupling is added to the collinear state by second variation. In r²SCAN the spin moments within atomic spheres are Ni1 0.68, Ni2 0.65, Ru 1.01, Ga −0.04 μB. The magnetic atoms are taken to be those of Ni1, Ni2 and Ru.", "The easiest direction is b. Spins along c cost 0.0148 meV per magnetic atom more, and along a, the hardest, 0.0440. The barrier between the first two is K = 0.183 MJ/m³, to within about 0.056 from the k-points and how they are summed.", "In meV per magnetic atom, the energy along c less that along b is made of +0.0163 from spin–orbit coupling in second variation with smearing, −0.0015 from removing the smearing and +0.0000 from the dipolar fields between the atoms (without a sample's shape). Half the change in each element's spin–orbit energy is Ni +0.0016, Ru +0.0137, Ga +0.0027. That splits what two elements cause together equally between them, and would add up to the first part if second order were exact.", "Orbital moments are means over a site's atoms, projected on orthogonalised (Löwdin) atomic orbitals, in second variation, and positive where parallel to the atom's spin.", "The dipolar part is summed over the spin density of the run without spin–orbit coupling. It leaves out each atom's field on itself, taking an atom to be all the points that lie nearest to it.", "In its projected form, r²SCAN sees the spin density only along the direction that is being tested, so a tilt of the spins away from that direction has no exchange field. Symmetry lets the spins cant when they lie along some of these directions. The projected form leaves out the energy of that canting, which can exceed the whole anisotropy, and reverse its sign.", "The finest k-mesh has 4,032 points. The directions' energies are summed on it by tetrahedra, which have no smearing but converge more slowly with the k-mesh. The density, the spin and orbital moments and the elements' shares have a Gaussian smearing of 0.1 eV. The PAW data and the cutoff, of 528 eV, are the defaults of the DFT code.", "The remaining notes are on the crystal's structure and ground state.", "The ground state leaves out spin–orbit coupling, which is strong on Ru, and can change or remove the moments, and with them the order and any gap."]}, "run_times": {"this_property": ["r²SCAN single point (8 atoms, 504 k-points, spin-polarised): 27 s on 4 vCPUs (Intel Xeon).", "NumPy and SciPy, dipolar sum over the spin density: 3 s on 4 vCPUs (Intel Xeon).", "r²SCAN single point with force-theorem magnetic anisotropy, continued from the converged state (8 atoms, 504 k-points, 4,032-point k-mesh for the non-self-consistent bands, spin-polarised): 3.6 min on 4 vCPUs (Intel Xeon).", "Together these used 16 vCPU-minutes."]}}